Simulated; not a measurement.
{"material": "amorphous In₄₈Zn₄₀Si₁₂ oxide", "family": "amorphous oxide semiconductors", "design": {"base": "In", "second": "Zn", "second_percent": 40, "third": "Si", "third_percent": 12, "fourth": null, "fourth_percent": 0}, "nominal_atomic_percent": {"In": 20.34, "O": 57.63, "Si": 5.08, "Zn": 16.95}, "method": "One cell of this glass, which learned potentials quenched from the melt and DFT then relaxed. One cell's values scatter about the glass's. Springs kept the hot anions from pairing. So fast a quench leaves more disorder than a real glass has, and the composition may really crystallise or unmix. VASP then calculated the cells in r²SCAN+rVV10 at one k-point, without spin. A cell counts as relaxed if no force is over 0.15 eV/Å. A learned potential proposes how the ions follow a strain or a field, and directions in which it slides are pinned. That can leave one cell's modulus a fifth too high. The moduli are Voigt's averages, an upper bound. Neighbours are counted within 1.32 times the cation's usual distance to its three nearest anions, and their means are over the cations. The mean bond length averages each kind of bond's median. The formation energy is from the elements' crystals and molecules, whose runs had their own cutoff and k-meshes, with no correction. The electrons' responses are plain r²SCAN's. ε∞ is from our DFT code, by perturbation theory on a 3×3×3 mesh, with the cells as VASP had relaxed them. The ions' part of κ is VASP's, with Born charges from a finite field at one k-point. The spectrum is VASP's, of independent electrons on a 3×3×3 mesh, with the empty bands raised by HSE06's shift. Tauc's line is fitted where α is 30,000 to 200,000 per cm, and no gap is given where it ends well below the cells' lowest transitions. The index is at 633 nm, from our DFT code's ε∞, with that spectrum's dispersion.", "check_against_measurements": {"summary": "Against measurements on dense films and bulk glasses of oxides and oxynitrides, this method's mean error, and its root-mean-square error in a change, were: density 1% low and 5% (45 cases); Young's modulus 18% low and 21% (29 cases); index 1% high and 3% (34 cases); dielectric constant κ 3% low and 37% (76 cases); Tauc gap 13% low and 23% (31 cases, and 1 with no value). Over amorphous materials of all sorts, they were 1% high and 2% for 50 bond lengths, and 1% high and 13% for 53 coordination numbers. No formation energy or thermal conductivity was compared. Those cases had ε∞ from VASP's finite field at one k-point, so the index and κ with our DFT code's ε∞ haven't been compared with measurements.", "properties": {"density": {"bar": "met", "least_change_taken_as_resolved": "12%"}, "Young's modulus": {"bar": "missed, with an error in a change of 21% (23% among films), against a bar of 11% and 64% for predicting no change", "least_change_taken_as_resolved": "26%"}, "refractive index": {"bar": "missed, with an error in a change of 4.1% among films, against a bar of 3.5% and 19% for predicting no change", "least_change_taken_as_resolved": "7%"}, "dielectric constant κ": {"bar": "missed, with an error in a change of 37% (45% among films), against a bar of 15% and 90% for predicting no change", "least_change_taken_as_resolved": "57%"}, "mean bond length": {"bar": "missed, with an error in a change of 2.7% among films, against a bar of 2% and 22% for predicting no change", "least_change_taken_as_resolved": "4%"}, "mean coordination number": {"bar": "missed, with an error in a change of 13% (15% among films), against a bar of 10% and 69% for predicting no change", "least_change_taken_as_resolved": "17%"}}}, "atoms_in_the_cell": {"In": 20, "O": 56, "Si": 5, "Zn": 16}, "density_g_per_cm3": 5.962, "youngs_modulus_gpa": 108.551, "mean_coordination": 4.902, "mean_bond_length_angstrom": 2.043, "formation_energy_ev_per_atom": -1.902, "static_dielectric_constant": 15.208, "refractive_index": 2.067, "bulk_modulus_gpa": 100.602, "shear_modulus_gpa": 41.113, "electronic_dielectric_constant": 4.06, "hse06_gap_between_levels_at_gamma_ev": 2.544, "failures": [], "structure_from_the_learned_potential": {"cubic_cell_side_angstrom": 10.73, "positions_angstrom": {"In": [[10.358, 0.886, 5.74], [1.907, 0.562, 8.497], [0.773, 5.392, 3.07], [8.309, 7.226, 9.586], [2.97, 7.896, 1.18], [7.236, 10.371, 5.422], [4.435, 1.396, 0.217], [6.083, 4.114, 9.177], [3.653, 6.691, 8.836], [5.93, 6.755, 1.209], [4.147, 6.861, 4.086], [10.07, 8.337, 5.043], [6.247, 7.106, 6.905], [2.145, 2.099, 3.3], [4.294, 4.285, 6.268], [8.674, 10.242, 8.304], [8.493, 5.007, 4.138], [5.88, 9.437, 9.94], [5.077, 3.733, 3.009], [8.002, 10.066, 1.436]], "O": [[3.474, 4.748, 9.893], [3.246, 0.312, 3.611], [4.418, 5.507, 2.11], [4.377, 8.033, 7.475], [4.493, 7.684, 10.506], [2.472, 4.308, 7.407], [7.043, 5.529, 10.58], [4.352, 0.009, 9.397], [0.321, 7.383, 6.727], [8.383, 1.315, 1.914], [1.289, 0.192, 10.412], [9.556, 4.506, 2.407], [10.515, 1.136, 7.929], [6.993, 6.635, 3.0], [1.739, 6.253, 1.169], [10.076, 9.61, 1.07], [3.96, 2.986, 4.605], [6.205, 8.407, 5.099], [6.028, 2.648, 10.563], [7.778, 0.063, 10.068], [7.047, 3.684, 3.232], [8.399, 7.044, 5.018], [3.786, 2.624, 1.736], [7.265, 8.278, 0.491], [8.006, 9.178, 3.437], [0.381, 10.057, 4.652], [6.858, 0.488, 7.325], [0.612, 1.057, 2.106], [1.028, 3.956, 9.676], [0.135, 7.424, 3.279], [10.189, 4.26, 7.529], [1.55, 7.105, 9.075], [9.335, 3.066, 10.716], [5.41, 2.86, 7.342], [9.044, 9.754, 6.308], [5.216, 5.544, 7.996], [9.736, 6.449, 0.19], [9.977, 8.548, 8.879], [8.411, 1.524, 5.219], [5.921, 0.639, 4.158], [4.537, 8.241, 2.547], [1.587, 9.391, 7.76], [3.449, 0.42, 6.755], [2.733, 8.197, 4.974], [2.995, 2.259, 9.144], [1.824, 9.451, 1.796], [1.033, 2.293, 5.124], [10.582, 5.203, 4.934], [7.948, 3.454, 8.359], [1.396, 3.663, 2.124], [7.922, 4.222, 5.959], [5.672, 10.58, 1.136], [2.581, 5.466, 4.474], [8.115, 6.09, 7.796], [5.384, 5.786, 5.32], [7.066, 8.504, 8.416]], "Si": [[7.335, 7.812, 4.038], [0.64, 8.138, 8.144], [0.735, 10.504, 1.108], [8.621, 4.606, 7.369], [2.478, 3.786, 8.981]], "Zn": [[7.273, 2.383, 6.684], [3.223, 9.225, 6.552], [8.639, 4.782, 0.729], [5.002, 1.003, 7.847], [4.224, 1.116, 5.137], [2.918, 4.472, 1.11], [1.984, 9.578, 3.804], [4.882, 10.223, 2.848], [0.722, 3.916, 6.077], [10.236, 2.637, 1.687], [1.544, 6.548, 5.588], [10.302, 7.752, 1.524], [10.167, 2.841, 8.977], [7.771, 1.906, 0.094], [7.518, 1.855, 3.507], [0.68, 5.756, 10.26]]}}, "structure_relaxed_by_dft": {"cubic_cell_side_angstrom": 10.684, "positions_angstrom": {"In": [[10.318, 0.877, 5.722], [1.919, 0.559, 8.454], [0.762, 5.378, 3.075], [8.272, 7.19, 9.545], [2.959, 7.858, 1.136], [7.193, 10.321, 5.402], [4.367, 1.37, 0.202], [6.012, 4.091, 9.123], [3.641, 6.672, 8.753], [5.897, 6.728, 1.189], [4.15, 6.833, 4.066], [10.025, 8.279, 5.055], [6.257, 7.067, 6.841], [2.149, 2.093, 3.308], [4.244, 4.295, 6.176], [8.651, 10.215, 8.275], [8.433, 5.008, 4.129], [5.855, 9.402, 9.873], [5.067, 3.689, 2.951], [7.966, 10.034, 1.42]], "O": [[3.495, 4.738, 9.855], [3.231, 0.294, 3.6], [4.395, 5.483, 2.107], [4.366, 7.989, 7.371], [4.481, 7.656, 10.424], [2.455, 4.323, 7.387], [6.992, 5.497, 10.525], [4.287, 10.663, 9.339], [0.317, 7.332, 6.736], [8.365, 1.319, 1.899], [1.31, 0.277, 10.387], [9.516, 4.502, 2.421], [10.467, 1.113, 7.908], [7.013, 6.611, 2.95], [1.723, 6.226, 1.199], [10.034, 9.581, 1.04], [3.946, 2.957, 4.55], [6.131, 8.392, 5.022], [5.956, 2.635, 10.522], [7.737, 0.081, 10.02], [7.029, 3.678, 3.195], [8.312, 7.031, 5.046], [3.744, 2.598, 1.718], [7.242, 8.245, 0.483], [7.997, 9.152, 3.419], [0.376, 9.999, 4.649], [6.808, 0.477, 7.298], [0.607, 1.046, 2.144], [1.052, 3.916, 9.678], [0.106, 7.397, 3.279], [10.155, 4.225, 7.537], [1.557, 7.079, 9.082], [9.298, 3.064, 0.0], [5.356, 2.859, 7.269], [8.992, 9.697, 6.291], [5.19, 5.525, 7.92], [9.684, 6.409, 0.196], [9.936, 8.521, 8.873], [8.382, 1.507, 5.203], [5.905, 0.642, 4.121], [4.527, 8.193, 2.51], [1.596, 9.34, 7.743], [3.403, 0.428, 6.717], [2.699, 8.135, 4.923], [3.016, 2.255, 9.088], [1.823, 9.407, 1.761], [1.037, 2.284, 5.123], [10.553, 5.211, 4.946], [7.887, 3.422, 8.337], [1.383, 3.652, 2.145], [7.906, 4.186, 5.936], [5.638, 10.534, 1.112], [2.64, 5.394, 4.548], [8.094, 6.058, 7.77], [5.434, 5.752, 5.252], [7.036, 8.465, 8.359]], "Si": [[7.298, 7.794, 4.002], [0.641, 8.098, 8.142], [0.734, 10.478, 1.106], [8.587, 4.566, 7.36], [2.49, 3.78, 8.95]], "Zn": [[7.215, 2.372, 6.637], [3.2, 9.192, 6.482], [8.572, 4.759, 0.753], [4.964, 1.011, 7.812], [4.224, 1.107, 5.117], [2.891, 4.443, 1.106], [1.955, 9.527, 3.765], [4.855, 10.172, 2.826], [0.737, 3.905, 6.085], [10.192, 2.627, 1.7], [1.549, 6.505, 5.593], [10.25, 7.724, 1.512], [10.142, 2.805, 8.971], [7.717, 1.928, 0.088], [7.509, 1.852, 3.493], [0.666, 5.708, 10.238]]}}, "run_times": ["r²SCAN response to a field in our DFT code, 4 runs (97 to 99 atoms): 26 to 33 s each on one H100."]}